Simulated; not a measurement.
{"formula": "MgInRhO4", "space_group": "P4_122", "property": "relaxed structure and formation energy", "method": {"name": "r²SCAN", "program": "dft", "known_error": "On oxides and halides in our tests, it missed measured formation enthalpies by 0.07 eV per atom and volumes by 1% on average. Its competing phases and elements may have used any of our builds. Put on one zero, their energies agreed within 0.13 meV per atom in nine of ten, but about one magnetic run in fifty ended in another state."}, "notes": ["A learned potential took the relaxation's first steps, and DFT finished it. No distortion of lower symmetry was looked for, except any that an order of spins or orbitals brings, so the crystal may be unstable against one.", "The hull is built from a list of measured and predicted phases of these elements, in the same method. Most of those were relaxed by a learned potential and then loosely by DFT, which in a few left the potential's cell as it was.", "In our tests the cohesive energies of 22 transition metals missed by 0.4 eV per atom on average, and a compound carries its elements' errors in proportion.", "A label such as O1 counts that element's sites, in the structure's order.", "Our list of phases has no other structure of this formula, so none was compared.", "The gap of an oxide of Zn, Cd, In or tetravalent Sn in r²SCAN is often half the real one."], "structure": {"cell": {"a": 6.176, "c": 8.728}, "sites": [["Mg", "4c", 0.2535, 0.2535, 0.375], ["In", "4a", 0, 0.2577, 0], ["Rh", "4b", 0.5, 0.2564, 0], ["O", "8d", 0.0194, 0.2605, 0.7513], ["O", "8d", 0.2623, 0.4893, 0.986]], "relaxed_in": "r²SCAN", "before_relaxation": {"source": "a calculated one from the Open Quantum Materials Database", "space_group": "P4_122", "cell": {"a": 6.177, "c": 8.712}, "sites": [["Mg", "4c", 0.2539, 0.2539, 0.375], ["In", "4a", 0, 0.2569, 0], ["Rh", "4b", 0.5, 0.2556, 0], ["O", "8d", 0.0168, 0.2605, 0.7496], ["O", "8d", 0.2625, 0.4902, 0.9871]]}}, "values": {"formation_energy_eV_per_atom": -1.816, "energy_above_hull_meV_per_atom": 18, "cohesive_energy_eV_per_atom": 4.8, "band_gap_eV": 1.88, "gap_is_direct": true, "least_direct_gap_eV": 1.88, "density_g_per_cm3": 6.11, "volume_Å3_per_atom": 11.89, "magnetic_order": "none", "dimensions_of_bonding": 3, "is_polar": false, "nearest_neighbours_Å": {"Mg–O": 2.0, "Rh–O": 2.06, "In–O": 2.16}, "neighbours": {"Mg": "4 O (2 at 2.00 and 2 at 2.01 Å) [MgO₄ tetrahedron]", "In": "6 O (2 at 2.16, 2 at 2.17 and 2 at 2.18 Å) [InO₆ octahedron, angles 84 to 97°]", "Rh": "6 O (4 at 2.06 and 2 at 2.08 Å) [RhO₆ octahedron, angles 85 to 94°]", "O1": "1 Mg at 2.01 Å, 1 Rh at 2.08 Å and 2 In at 2.17 and 2.18 Å", "O2": "1 Mg at 2.00 Å, 2 Rh at 2.06 Å and 1 In at 2.16 Å"}, "shortest_distances_of_other_pairs_Å": {"Rh–Rh": 3.05, "In–Rh": 3.08, "In–In": 3.14, "Mg–Rh": 3.56, "Mg–In": 3.57, "Mg–Mg": 3.75}, "lowest_mixture_of_other_formulas": [{"formula": "MgRh2O4", "space_group": "Fd-3m", "share_of_atoms": 0.5, "formation_energy_eV_per_atom": -1.496, "structure_is_from": "the Materials Project"}, {"formula": "In2O3", "space_group": "Ia-3", "share_of_atoms": 0.357, "formation_energy_eV_per_atom": -1.851, "structure_is_from": "the Materials Project"}, {"formula": "MgO", "space_group": "Fm-3m", "share_of_atoms": 0.143, "formation_energy_eV_per_atom": -2.973, "structure_is_from": "the Materials Project"}], "energy_above_that_mixture_meV_per_atom": 18}, "notes_on_the_results": {"notes": ["Through its 4 O, Mg shares corners with 6 In and 6 Rh. Through its 6 O, In shares edges with 2 In and 4 Rh, and corners with 6 Mg. Through its 6 O, Rh shares edges with 4 In and 2 Rh, and corners with 6 Mg.", "The formation energy is relative to hcp Mg, tetragonal In, fcc Rh and O₂ molecules.", "No moments survive from a start with parallel spins.", "The band gap is direct, at M."]}, "run_times": {"relaxation_and_ground_state": ["The learned potential PET-MAD, first guess at the structure, which DFT may not use (28 atoms): 14 s on 4 vCPUs (AMD EPYC).", "r²SCAN single point, 2 runs (28 atoms): 28 s (36 k-points, spin-polarised) and 30 s (108 k-points) on 4 vCPUs (AMD EPYC).", "r²SCAN relaxation (28 atoms, 36 k-points, 5 steps): 12 s on 16 vCPUs (AMD EPYC).", "r²SCAN single point with band energies (28 atoms, 36 k-points, bands at 42 k-points): 13 s on 16 vCPUs (AMD EPYC).", "r²SCAN single point with band energies, 2 runs (28 atoms, 36 k-points): 18 s (bands at 6 k-points) and 26 s (bands at 14 k-points) on 4 vCPUs (AMD EPYC).", "Together these used 14 vCPU-minutes."]}}